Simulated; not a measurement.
{"formula": "GdTiO3Cl", "space_group": "C2/m", "property": "magnetic ordering temperature, exchange couplings and magnons", "method": {"name": "r²SCAN fit to collinear orders' energies, with a classical Monte Carlo", "program": "The DFT code and UppASD 6.0.2", "known_error": "Our tests had too few crystals with such spins to give its error."}, "notes": ["These values belong to the calculated collinear order, which may well not be the real one, and another order would have others.", "The couplings are from the energies of collinear orders, with the relaxed crystal held. 16 runs were made, in cells of up to 24 atoms. The k-meshes have 24 to 48 points.", "The model leaves out anisotropy, which can hold a collinear order against a small gain.", "The Curie–Weiss temperature is much rougher than an ordering temperature, and can have the wrong sign where couplings compete.", "A coupling's neighbours are the number of such pairs that an atom of its first site has, on average.", "With the same couplings, quantum spins S would have mean-field and Curie–Weiss temperatures (S + 1)/S times as large as these classical ones.", "The model leaves out the spins' dipolar energy, which matters where they order at a few kelvin.", "The remaining notes are on the crystal's structure and ground state.", "In a wide-gap oxide of Ti, V, Nb, Ta, Mo or W, the gap in r²SCAN is typically 0 to 15% below the measured edge of absorption, by our tests.", "r²SCAN can choose the wrong magnetic order, or give one to a crystal that really has none."], "caution": "Some of these results are doubtful; see the notes after them.", "structure": {"cell": {"a": 9.748, "b": 3.916, "c": 10.017, "beta": 106.73}, "sites": [["Gd", "4i", 0.2207, 0, 0.2048], ["Ti", "4i", 0.3799, 0, 0.5671], ["O", "4i", 0.1678, 0, 0.4378], ["O", "4i", 0.35, 0, 0.7428], ["O", "4i", 0.4228, 0, 0.3781], ["Cl", "4i", 0.1121, 0, 0.9033]], "relaxed_in": "r²SCAN", "starting_structure": "a calculated one from the Materials Project"}, "values": {"neel_temperature_K": null, "mean_field_temperature_K": null, "curie_weiss_temperature_K": -0.76, "model_keeps_the_order": false, "magnon_bandwidth_meV": null, "mean_spins_with_what_they_induce_μB": {"Gd": 7.0}, "chief_couplings": [{"pair": "Gd–Gd", "distance_Å": 3.92, "neighbours": 2, "spins": "opposed", "J_meV": -0.22}, {"pair": "Gd–Gd", "distance_Å": 4.73, "neighbours": 2, "spins": "half opposed", "J_meV": 0.08}, {"pair": "Gd–Gd", "distance_Å": 5.02, "neighbours": 1, "spins": "parallel", "J_meV": 0.07}, {"pair": "Gd–Gd", "distance_Å": 5.25, "neighbours": 4, "spins": "half opposed", "J_meV": 0.01}, {"pair": "Gd–Gd", "distance_Å": 6.1, "neighbours": 2, "spins": "half opposed", "J_meV": 0.0}, {"pair": "Gd–Gd", "distance_Å": 6.37, "neighbours": 2, "spins": "opposed", "J_meV": -0.01}, {"pair": "Gd–Gd", "distance_Å": 6.79, "neighbours": 1, "spins": "parallel", "J_meV": -0.01}]}, "ground_state": {"method": "r²SCAN", "program": "dft", "energy_above_hull_meV_per_atom": 0, "magnetic_order": "antiferromagnetic", "kind_of_order_is_decided_in_this_method": false}, "notes_on_the_results": {"notes": ["They are fitted to E = −Σ J e·e over pairs of unit vectors, so a positive J favours parallel spins. There are 7 couplings, out to 6.8 Å, which take in those of longer bonds. The fit misses the energies by 0.00 meV per spin, where those energies span 0.58 meV per spin.", "All of one atom's couplings add up to: Gd +0.52 meV. In such a sum each counts as positive where it favours this order. In the model, parallel spins lie 0.36 meV per spin above this order, with the structure held.", "Cooled in UppASD, the model ends in a spiral or canted state, 0.01 meV per spin below this order. That gain is 4.1% of the cooled state's energy. In that state the Gd–Gd pairs at 4.73 Å that are opposed in this order have a mean cosine of +0.11, and the Gd–Gd pairs at 4.73 Å that are parallel in this order have a mean cosine of +0.11.", "In a classical Monte Carlo (UppASD) the cooled state orders at 0.62 K, against 2.1 K in mean field. Since that state isn't the collinear order that was calculated, neither of its temperatures is given as a value.", "The remaining notes are on the crystal's structure and ground state.", "The magnetic order is undecided, since the lowest states are too close to rank with confidence.", "The gap depends on the order: in r²SCAN and on the same k-points, another state, with a net moment of 7.0 μB per formula unit, has a gap that is 0.07 eV narrower."]}, "run_times": {"this_property": ["r²SCAN single point, 5 runs (24 atoms, spin-polarised): from 13 s (24 k-points) to 22 s (30 k-points) on 16 vCPUs (Intel Xeon), summing to 90 s.", "r²SCAN single point, 11 runs (spin-polarised): from 16 s (12 atoms, 48 k-points) to 38 s (24 atoms, 24 k-points) on 4 vCPUs (Intel Xeon), summing to 5.0 min.", "UppASD, classical Heisenberg Monte Carlo temperature scan with the model's ground state (4 spins and 28 couplings per cell, supercells of some thousands of spins): 38 s on 16 vCPUs (AMD EPYC).", "Together these used 54 vCPU-minutes."]}}